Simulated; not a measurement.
{"formula": "SrLaAgTe2Se", "space_group": "Cmcm", "property": "electronic permittivity and Born charges", "method": {"name": "HSE06 perturbation theory, with the ions held, on the structure from r²SCAN+rVV10", "program": "dft", "known_error": "In our tests of HSE06 on 19 crystals without moments, the electronic permittivity was typically 2% from the measured one, and at worst 35% too low."}, "notes": ["The indices and the reflectance, at normal incidence, hold well below the gap and above the vibrations, and the polarisability is by Clausius and Mossotti's relation. A single permittivity is a mean over directions, and the single index and the reflectance follow from the mean electronic permittivity. The principal indices are listed lowest first, and the birefringence is their spread.", "Tensors have x along a and y in the plane of a and b, and a Born tensor is that of the atom at its site's listed position, with a row for each direction of the field.", "The structure's stability wasn't tested in HSE06.", "The values leave out spin–orbit coupling.", "The remaining notes are on the crystal's structure and ground state.", "r²SCAN+rVV10 puts Cu's and Ag's filled d levels too high, so such a compound's gap is typically 0.6 to 1.1 eV too narrow, and can close.", "With spin–orbit coupling a gap in r²SCAN+rVV10 is usually too narrow, so it needn't be nearer the real one than the gap without."], "caution": "Some of these results are doubtful; see the notes after them.", "structure": {"cell": {"a": 4.475, "b": 14.593, "c": 11.16}, "sites": [["Ag", "4c", 0, 0.4773, 0.25], ["Sr", "4c", 0, 0.7359, 0.25], ["La", "4a", 0, 0, 0], ["Te", "8f", 0, 0.3497, 0.0643], ["Se", "4c", 0, 0.0831, 0.25]], "relaxed_in": "r²SCAN+rVV10", "starting_structure": "a calculated one from the Open Quantum Materials Database"}, "values": {"electronic_permittivity": 7.36, "refractive_index": 2.71, "principal_refractive_indices": [2.686, 2.706, 2.744], "birefringence": 0.058, "reflectance_below_the_gap": 0.213, "electronic_polarisability_Å3_per_formula_unit": 29.5, "electronic_permittivity_tensor": [[7.53, 0, 0], [0, 7.32, 0], [0, 0, 7.21]], "born_charges_e": [{"site": "Ag", "mean": 0.67, "tensor": [[0.79, 0, 0], [0, 0.72, 0], [0, 0, 0.5]]}, {"site": "Sr", "mean": 2.89, "tensor": [[2.66, 0, 0], [0, 3.22, 0], [0, 0, 2.79]]}, {"site": "La", "mean": 3.86, "tensor": [[4.46, 0, 0], [0, 2.95, -0.5], [0, -0.14, 4.17]]}, {"site": "Te", "mean": -2.38, "tensor": [[-2.72, 0, 0], [0, -2.32, 0.28], [0, 0.46, -2.11]]}, {"site": "Se", "mean": -2.66, "tensor": [[-2.47, 0, 0], [0, -2.26, 0], [0, 0, -3.25]]}]}, "ground_state": {"method": "r²SCAN+rVV10", "program": "dft", "energy_above_hull_meV_per_atom": 32, "magnetic_order": "none"}, "notes_on_the_results": {"notes": ["Those differ slightly, which adds to the error of any difference between the runs, and can by itself fail a check.", "The field's first k-mesh was too coarse, so HSE06's response is from a finer one.", "Where the gap without exact exchange is narrow or closed, as it is here, HSE06's electronic permittivity can be far off."]}, "run_times": {"this_property": ["HSE06 single point (12 atoms, 12 k-points): 16 s on 16 vCPUs (AMD EPYC).", "HSE06 DFPT permittivity and Born charges with their ground state (12 atoms, 12 k-points): 21 min on 16 vCPUs (AMD EPYC).", "r²SCAN DFPT permittivity and Born charges with their ground state (12 atoms, 12 k-points): 4.0 min on 4 vCPUs (AMD EPYC).", "r²SCAN DFPT permittivity and Born charges with their ground state (12 atoms, 48 k-points, further k-points of its own for the field's response): 64 s on 16 vCPUs (AMD EPYC).", "HSE06 DFPT permittivity and Born charges with their ground state (12 atoms, 81 k-points, further k-points of its own for the field's response): 5.0 min on 32 vCPUs (AMD EPYC).", "Together these used 9.0 vCPU-hours."]}}